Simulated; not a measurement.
{"formula": "Cu2InGaS4", "space_group": "I-4", "property": "point defect", "of": {"defect": "In vacancy"}, "method": {"name": "r²SCAN supercell at one k-point, searched from several starting structures in PBEsol, corrected for its size, and set against HSE06's band edges", "program": "VASP 6.6.1, with our DFT code for the band edges and the permittivity, and pydefect 0.10.1 for the correction", "known_error": "This sort of defect wasn't checked systematically, but donors' levels deeper than 0.1 eV were 0.4 eV from measured ones on average, and anion vacancies' 0.6 eV; formation energies were 0.5 eV off for Schottky and Frenkel pairs, nearly all in halides, and a like calculation of neutral oxygen vacancies was 0.8 eV off."}, "notes": ["Charges from +1 to −3 were calculated, in a supercell of 48 atoms whose images lie 10.1 Å apart. There, at one mean-value k-point, away from Γ, VASP relaxed 23 defect structures with PBEsol, and then, with r²SCAN, the best at each charge that the defect held. A relaxation stops, often at its first step in the second functional, once it is predicted to gain under 4 meV more in the first or 8 meV in the second, and that gain is counted. One that runs out of steps may have up to 50 meV left. The size correction (after Kumagai and Oba) uses a static permittivity of 10.3 to 10.9 by axis.", "The remaining notes are on the crystal's structure and ground state.", "r²SCAN puts Cu's and Ag's filled d levels too high, so such a compound's gap is typically 0.6 to 1.1 eV too narrow, and can close."], "caution": "Some of these results are doubtful; see the notes after them.", "structure": {"cell": {"a": 5.416, "c": 10.839}, "sites": [["Cu", "2a", 0, 0, 0], ["Cu", "2c", 0, 0.5, 0.25], ["In", "2b", 0, 0, 0.5], ["Ga", "2d", 0, 0.5, 0.75], ["S", "8g", 0.2342, 0.2363, 0.8685]], "relaxed_in": "r²SCAN", "starting_structure": "a calculated one from the Open Quantum Materials Database"}, "values": {"host_band_gap_eV": 1.67, "stable_charges": [0, -1, -2, -3], "further_charges_may_be_stable": true, "transition_levels": [{"charges": "0/-1", "above_valence_band_eV": null, "below_conduction_band_eV": null}, {"charges": "-1/-2", "above_valence_band_eV": null, "below_conduction_band_eV": null}, {"charges": "-2/-3", "above_valence_band_eV": null, "below_conduction_band_eV": null}], "formation_energy_with_fermi_level_at_valence_band_top_eV": {"0": null, "-1": null, "-2": null, "-3": 4.8}, "formation_energy_with_fermi_level_in_mid_gap_eV": null, "growth_for_these_energies": {"favours_the_defect": "most", "chemical_potentials_from_elements_at_0_K_eV": {"In": -1.83}, "in_equilibrium_with": ["solid CuGaS₂ from the Materials Project", "solid CuInS₂ from the Materials Project", "solid Cu₂GaS₃ from Alexandria", "solid CuIn₅S₈ from the Materials Project"]}, "opposite_growth": {"chemical_potentials_from_elements_at_0_K_eV": {"In": -0.25}, "in_equilibrium_with": ["elemental Cu", "solid CuInS₂ from the Materials Project", "solid InS from the Materials Project"], "adds_to_formation_energy_eV": 1.58}, "unpaired_electrons": {"-1": 2, "-2": 1, "-3": 0}}, "ground_state": {"method": "r²SCAN", "program": "our DFT code", "energy_above_hull_meV_per_atom": 4, "magnetic_order": "none"}, "notes_on_the_results": {"notes": ["Aligned by the mean electrostatic potential, HSE06's valence-band top lies 0.71 eV below r²SCAN's, and its conduction-band bottom 0.15 eV above r²SCAN's, whose gap is 0.81 eV with the supercell's settings. Unless it is said below, a deep level stays put while those edges move, so its depth changes by that edge's shift.", "The level (0/−1) isn't given: a further hole may well be held like the one before it, but this method can't show how deeply. It isn't known whether the defect can turn positive. It isn't clear whether one of its orbitals shifts with a band edge from r²SCAN to HSE06, which leaves its formation energy, its level (−1/−2) and its level (−2/−3) unsettled.", "At a charge of −3, its 4 nearest S (at first 2.48 Å away) move about 0.15 Å inwards. At a charge of −2, with one unpaired electron and 63% of the atoms' spin on five Cu and two S, its 4 nearest S (at first 2.48 Å away) move about 0.15 Å inwards. At a charge of −1, with two unpaired electrons, its 4 nearest S (at first 2.48 Å away) move about 0.15 Å inwards.", "These energies put the crystal 4 meV per atom above its competing phases of other formulas, which is within the functional's error, so it is taken as level with them, which narrows the chemical potentials' range or fixes them.", "At a charge of −2 the defect can capture a hole from the valence-band top, which frees 1.15 eV. Its luminescence isn't settled, since its level (−1/−2) turns on whether one of its orbitals moves with a band edge, which is in doubt, so these numbers are only for information. The atoms then move, by 0.9 amu^½ Å in mass-weighted distance, and give 0.08 eV to phonons, so the emission peaks at 1.07 eV. Of that relaxation, 0.05 eV is the correction for the cell's size, mostly for the ions' polarisation beyond it. The motion and its forces are only those within the cell. They relax too little within the cell for the phonons' energy to be told from noise, but by a classical estimate the band is 0.15 eV wide at half its height at 300 K. As it came, that energy is 34 meV, for a Huang–Rhys factor of 2.3, which is only for information. The two states' parabolas cross 3.7 eV up, which is the classical barrier to capture without light. Any error in HSE06's gap passes into these energies.", "At a charge of −1 at least one starting structure didn't settle, or rearranged the whole cell, and is left out. At a charge of −1 or above, the vacancy's holes can bond the anions around it in many ways. So further starting structures brought those anions together, or moved one towards the empty site. The most promising new structures, if any, were also relaxed in r²SCAN, and count where it finds them clearly lower. A still lower one isn't ruled out.", "These further numbers aren't settled. By r²SCAN's own states, at +1, 0, −1, −2 and −3, (0/−1) lies 0.17 eV inside the valence band. At a charge of −2 the search for a trapped hole found one that is bound by 1.16 eV, but only 17% of it lies on its leading atom. The distortion that traps the hole costs 0.10 eV, so that its light would peak at 0.40 eV.", "With the Fermi level at the conduction-band bottom, Cu on In's site and a distant vacancy of Cu together cost 1.5 eV less, so there this vacancy may turn into such a pair.", "These numbers aren't settled, and are only for information. With the Fermi level at the valence-band top, the formation energy came out at 2.04 eV or less at a charge of 0, 2.12 eV at −1 and 3.26 eV at −2. A bound isn't a run's energy, but that of the next charge with a weakly bound carrier added. Counted from the valence-band top, the runs put the level (−1/−2) at 1.15 eV and the level (−2/−3) at 1.53 eV. In mid-gap the formation energy came out at 1.28 eV.", "With the Fermi level at the valence-band top, the formation energy is 2.97 eV at a charge of +1. By these runs that charge is never stable, and in a larger cell the defect may not keep it.", "With the Fermi level less than 0.07 eV below the conduction-band bottom its energy is below zero, so it would form until it had pushed the Fermi level back.", "The size correction reaches 2.7 eV, so the energy at a charge of −2 and −3 is less sure. Each charge's spin was chosen at a k-point that splits degenerate levels, and in PBEsol unless another came close there, so a higher one may be the true one."]}, "run_times": {"this_property": ["Our DFT code, r²SCAN single point (8 atoms, 75 k-points): 11 s on 4 vCPUs (AMD EPYC).", "Our DFT code, HSE06 single point (8 atoms, 5×5×5 k-mesh): 37 s on 16 vCPUs (AMD EPYC).", "Our DFT code, r²SCAN single point with band energies (8 atoms, 128 k-points, bands at 4 k-points): 14 s on 4 vCPUs (AMD EPYC).", "Our DFT code, r²SCAN DFPT Γ-point phonons, permittivity and Born charges with their ground state (8 atoms, 245 k-points, further k-points of its own for the field's response): 67 s on 16 vCPUs (AMD EPYC).", "pydefect, finite-size charge corrections, 32 runs: 2 to 4 s each on 4 vCPUs, summing to 80 s.", "Its runs, timed or not, include those on the perfect crystal, and any on an element, but not those behind its hull of competing phases."]}}